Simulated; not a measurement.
{"formula": "TlRu2(P2O7)2", "space_group": "P-1", "property": "Mössbauer parameters", "of": {"nucleus": "99Ru"}, "method": {"name": "r²SCAN", "program": "dft", "known_error": "In our tests its isomer shifts missed 11 measured ones by 0.06 mm/s on average, of a range of 1.9."}, "notes": ["The parameters are for atoms at rest. Velocities are for the γ ray of 89.4 keV. The coupling is eQVzz, for the excited level's tabulated quadrupole moment Q of +231 mb (Stone, IAEA, INDC(NDS)-0833, 2021). A site's number counts its element's sites in the structure's order.", "The hyperfine field rests on the calculated magnetic order, leaves out its orbital and dipolar parts, which can be as large, and isn't given as a value. In our tests on two oxides, with parallel spins, it was 0.9 and 2.9 times the measured one.", "The isomer shift is against Ru metal, from the density at the nucleus by a straight line that is fitted to the measured shifts of 11 sites. Four of those are complex ions, which we calculated in salts of our own choice. We haven't compared this nucleus's calculated couplings with measured ones.", "Spin–orbit coupling is left out, which can move the gradients at and beside Tl. In our tests it moved some heavy elements' by next to nothing, and Bi's in Bi₂Se₃ by over half.", "The gradients are those of the magnetic state, whose order, uneven filling of the orbitals or slight distortion can give a site a gradient or an asymmetry that the structure's symmetry forbids.", "The gradient at Ru depends on how its open d shell is filled, which spin–orbit coupling, left out here, can change. In our tests on four salts of Fe with nearly degenerate d orbitals, the splittings were mostly 1.6 to 3 times too large.", "The remaining notes are on the crystal's structure and ground state.", "The ground state's band edges weren't searched for again with spin–orbit coupling, so its gap with that may be too wide. The ground state's two gaps alone don't show whether spin–orbit coupling has inverted the bands.", "The magnetic orders were compared without spin–orbit coupling, which is strong on Ru, and can change which is lowest.", "r²SCAN can choose the wrong magnetic order, or give one to a crystal that really has none."], "caution": "The crystal's structure or ground state is in some doubt; see the notes after the results.", "values": {"sites": {"Ru1": {"isomer_shift_mm_per_s": -0.65, "quadrupole_coupling_mm_per_s": -1.33, "Vzz_1e21_V_per_m2": -17.1, "asymmetry": 0.32, "Vzz_axis": "towards a neighbouring O", "contact_hyperfine_field_T": null}, "Ru2": {"isomer_shift_mm_per_s": -0.39, "quadrupole_coupling_mm_per_s": -1.46, "Vzz_1e21_V_per_m2": -18.8, "asymmetry": 0.66, "Vzz_axis": "at 50° to its shortest bond (to O)", "contact_hyperfine_field_T": null}}, "mean_isomer_shift_mm_per_s": -0.52}, "structure": {"cell": {"a": 4.814, "b": 7.267, "c": 7.903, "alpha": 91.07, "beta": 92.34, "gamma": 105.42}, "sites": [["Tl", "1a", 0, 0, 0], ["Ru", "1b", 0, 0, 0.5], ["Ru", "1e", 0.5, 0.5, 0], ["P", "2i", 0.0272, 0.618, 0.751], ["P", "2i", 0.383, 0.7553, 0.3098], ["O", "2i", 0.0963, 0.8022, 0.6604], ["O", "2i", 0.1227, 0.3653, 0.0828], ["O", "2i", 0.1898, 0.5485, 0.3609], ["O", "2i", 0.1981, 0.8963, 0.3137], ["O", "2i", 0.3021, 0.5568, 0.7901], ["O", "2i", 0.3647, 0.2028, 0.5633], ["O", "2i", 0.4636, 0.7384, 0.1236]], "relaxed_in": "r²SCAN", "starting_structure": "a guess, made by putting other elements into another crystal's structure, and relaxing or resizing it with learned potentials"}, "ground_state": {"method": "r²SCAN", "program": "dft", "energy_above_hull_meV_per_atom": 0, "magnetic_order": "antiferromagnetic", "kind_of_order_is_decided_in_this_method": false}, "notes_on_the_results": {"notes": ["At Ru1 the calculation gives a contact hyperfine field of size 23.0 T.", "At Ru2 the calculation gives a contact hyperfine field of size 32.5 T.", "By Löwdin's projections, Ru1's d orbitals hold 6.29 electrons, and dxy + dx²−y² − (dxz + dyz)/2 − dz² is −0.65, with z along the axis of Vzz; Ru2's d orbitals hold 6.14 electrons, and dxy + dx²−y² − (dxz + dyz)/2 − dz² is −0.46, with z along the axis of Vzz. These counts move charge from anions to cations, so they compare only between sites with like neighbours, and to about 0.03 electron. A positive imbalance makes Vzz more positive, but uneven p orbitals, which aren't counted, often outweigh it.", "The remaining notes are on the crystal's structure and ground state.", "Without a U, the gap in r²SCAN of a compound with moments on an open d shell can be several times too narrow."]}, "run_times": {"this_property": ["r²SCAN single point with electric field gradients (42 atoms, 180 k-points, spin-polarised): 3.4 min on 16 vCPUs (Intel Xeon).", "r²SCAN single point (42 atoms, 180 k-points, spin-polarised): 7.5 min on 16 vCPUs (Intel Xeon).", "Together these used 2.9 vCPU-hours."]}}